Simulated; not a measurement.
{"formula": "C13H12ClN3O3S", "space_group": "P-1", "property": "spin–orbit splittings at the band edges", "method": {"name": "r²SCAN with spin–orbit coupling", "program": "dft", "known_error": "In our tests on 11 semiconductors with no atom heavier than tellurium, r²SCAN's split-off energies were typically 5% under the measured ones (in Carrier and Wei, arXiv:cond-mat/0403409), while its gaps are usually too narrow, and its spin splittings have had only one test against measurement (Sakano et al., arXiv:1205.3005)."}, "notes": ["The bands, and so the gap, were made self-consistent with spin–orbit coupling, with no atom moved.", "The crystal has an inversion, which with time reversal keeps every level twofold, so no band's spins are split.", "Coordinates of k are in the reciprocal axes of the conventional cell.", "The remaining notes are on the crystal's structure and ground state.", "In a crystal of molecules, the gap in r²SCAN+rVV10 was typically 35 to 45% narrower than by G₀W₀ in our tests."], "values": {"r²SCAN_gap_without_the_coupling_eV": 3.38, "r²SCAN_gap_with_the_coupling_eV": 3.38, "valence_top_at": "near k = (−0.33, 0.42, 0.42)", "conduction_bottom_at": "near k = (0.33, −0.58, 0.17)", "valence_spin_splitting_meV": 0, "valence_spin_splitting_coefficient_α_eV_Å": 0, "conduction_spin_splitting_meV": 0, "conduction_spin_splitting_coefficient_α_eV_Å": 0}, "structure": {"cell": {"a": 7.79, "b": 9.253, "c": 9.997, "alpha": 90.12, "beta": 108.35, "gamma": 103.96}, "sites": [["C", "2i", 0.0074, 0.2937, 0.4162], ["C", "2i", 0.0316, 0.6549, 0.7197], ["C", "2i", 0.1081, 0.6959, 0.5034], ["C", "2i", 0.1867, 0.6004, 0.7764], ["C", "2i", 0.1894, 0.8967, 0.1136], ["C", "2i", 0.2046, 0.1494, 0.5743], ["C", "2i", 0.2139, 0.9492, 0.9891], ["C", "2i", 0.2245, 0.9972, 0.2278], ["C", "2i", 0.263, 0.6398, 0.5598], ["C", "2i", 0.2729, 0.1014, 0.9836], ["C", "2i", 0.303, 0.5939, 0.6962], ["C", "2i", 0.3053, 0.1947, 0.1037], ["C", "2i", 0.3871, 0.1079, 0.6012], ["H", "2i", 0.0616, 0.3415, 0.2203], ["H", "2i", 0.074, 0.729, 0.3968], ["H", "2i", 0.1868, 0.8735, 0.8979], ["H", "2i", 0.2011, 0.9582, 0.3244], ["H", "2i", 0.2175, 0.5638, 0.8825], ["H", "2i", 0.2441, 0.2484, 0.4003], ["H", "2i", 0.2885, 0.1468, 0.8871], ["H", "2i", 0.3502, 0.6278, 0.497], ["H", "2i", 0.3687, -0.0081, 0.627], ["H", "2i", 0.3849, 0.3767, 0.0032], ["H", "2i", 0.4418, 0.1245, 0.513], ["H", "2i", 0.4888, 0.1789, 0.6934], ["O", "2i", 0.1049, 0.1088, 0.6474], ["O", "2i", 0.4077, 0.4782, 0.3325], ["O", "2i", 0.4534, 0.396, 0.842], ["N", "2i", 0.1645, 0.2385, 0.4652], ["N", "2i", 0.2828, 0.1448, 0.2235], ["N", "2i", 0.3588, 0.3491, 0.0953], ["S", "2i", 0.4984, 0.4715, 0.2292], ["Cl", "2i", 0.1146, 0.7067, 0.1275]], "relaxed_in": "r²SCAN+rVV10", "starting_structure": "a measured one from the Crystallography Open Database"}, "ground_state": {"method": "r²SCAN+rVV10", "program": "dft", "energy_above_hull_meV_per_atom": 262, "magnetic_order": "none"}, "notes_on_the_results": {"notes": ["Without the coupling, neither edge is a threefold level that lies clear of the other bands, so no split-off energy is given."]}, "run_times": {"this_property": ["r²SCAN single point, 2 runs (66 atoms): 12 s (18 k-points) and 42 s (75 k-points) on 16 vCPUs (Intel Xeon).", "r²SCAN single point with band energies, 2 runs (66 atoms, 18 k-points): 22 s (bands at 96 k-points) and 59 s (bands at 92 k-points) on 16 vCPUs.", "r²SCAN+SOC single point with band energies (66 atoms, 18 k-points, with a search for the band edges over many further k-points): 66 s on 16 vCPUs (Intel Xeon).", "Together these used 54 vCPU-minutes."]}}